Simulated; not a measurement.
{"formula": "Ba2AcIrO6", "space_group": "C2/m", "property": "Mössbauer parameters", "of": {"nucleus": "193Ir"}, "method": {"name": "r²SCAN", "program": "dft", "known_error": "These runs use the DFT code's usual PAW data, as the ground state did."}, "notes": ["The hyperfine field rests on the calculated magnetic order, leaves out its orbital and dipolar parts, which can be as large, and isn't given as a value. It has hardly been tested at this nucleus, and may be several times off.", "Spin–orbit coupling is left out, which can move the gradients at and beside Ir. In our tests it moved some heavy elements' by next to nothing, and Bi's in Bi₂Se₃ by over half.", "The gradients are those of the magnetic state, whose order, uneven filling of the orbitals or slight distortion can give a site a gradient or an asymmetry that the structure's symmetry forbids.", "The gradient at Ir depends on how its open d shell is filled, which spin–orbit coupling, left out here, can change. In our tests on four salts of Fe with nearly degenerate d orbitals, the splittings were mostly 1.6 to 3 times too large.", "The remaining notes are on the crystal's structure and ground state.", "The ground state's two gaps alone don't show whether spin–orbit coupling has inverted the bands.", "The magnetic orders were compared without spin–orbit coupling, which is strong on Ir, and can change which is lowest.", "r²SCAN can choose the wrong magnetic order, or give one to a crystal that really has none."], "caution": "The crystal's structure or ground state is in some doubt; see the notes after the results.", "values": {"sites": {"Ir": {"isomer_shift_mm_per_s": -0.03, "quadrupole_splitting_mm_per_s": 3.95, "Vzz_1e21_V_per_m2": 25.6, "asymmetry": 0.03, "Vzz_axis": "towards a neighbouring O", "contact_hyperfine_field_T": null}}}, "structure": {"cell": {"a": 10.481, "b": 6.118, "c": 6.236, "beta": 125.05}, "sites": [["Ba", "4i", 0.2438, 0, 0.7327], ["Ac", "2a", 0, 0, 0], ["Ir", "2d", 0, 0.5, 0.5], ["O", "4i", 0.2829, 0, 0.2147], ["O", "8j", 0.0394, 0.2694, 0.3163]], "relaxed_in": "r²SCAN", "starting_structure": "a guess, made by putting other elements into another crystal's structure, and relaxing or resizing it with learned potentials"}, "ground_state": {"method": "r²SCAN", "program": "dft", "energy_above_hull_meV_per_atom": 4, "magnetic_order": "antiferromagnetic"}, "notes_on_the_results": {"notes": ["The parameters are for atoms at rest. Velocities are for the γ ray of 73 keV. The splitting has the sign of eQVzz, for the ground level's tabulated quadrupole moment Q of +751 mb (Stone, IAEA, INDC(NDS)-0833, 2021).", "At Ir the calculation gives a contact hyperfine field of size 65.1 T.", "By Löwdin's projections in the DFT code, Ir's d orbitals hold 6.72 electrons, and dxy + dx²−y² − (dxz + dyz)/2 − dz² is +0.55, with z along the axis of Vzz. These counts move charge from anions to cations, so they compare only between sites with like neighbours, and to about 0.03 electron. A positive imbalance makes Vzz more positive, but uneven p orbitals, which aren't counted, often outweigh it.", "The isomer shift is against Ir metal, from the density at the nucleus by a straight line that is fitted to the measured shifts of 7 sites. So few sites make the known error itself unsure, and five of them are complex ions, which we calculated in salts of our own choice.", "The remaining notes are on the crystal's structure and ground state.", "Without a U, the gap in r²SCAN of a compound with moments on an open d shell can be several times too narrow.", "By the formula's charges, its Ir has four 5d electrons, and in an octahedron spin–orbit coupling usually leaves such an ion with no moment (J = 0). So the real crystal may well have no moments on Ir, and no order of them. In our tests K₂OsBr₆ and Ba₂YIrO₆ kept their moments even with the coupling, though both are really non-magnetic (Warzanowski et al., doi:10.1103/PhysRevB.108.125120, 2023; and Hammerath et al., arXiv:1707.06027, 2017)."]}, "run_times": {"this_property": ["r²SCAN single point with electric field gradients (20 atoms, 108 k-points, spin-polarised): 3.3 min on 4 vCPUs (Intel Xeon).", "r²SCAN single point (20 atoms, 108 k-points, spin-polarised): 52 s on 16 vCPUs (Intel Xeon).", "Together these used 27 vCPU-minutes."]}}